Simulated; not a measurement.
{"formula": "Al2Si4O11", "space_group": "P-1", "property": "point defect", "of": {"defect": "Gd on Al's site"}, "method": {"name": "r²SCAN+rVV10 supercell at one k-point, searched from several starting structures in PBEsol, corrected for its size, and set against HSE06's band edges, with the 4f electrons of Gd held in the core, as many as Gd³⁺ has", "program": "VASP 6.6.1, with our DFT code for the band edges and the permittivity, and pydefect 0.10.1 for the correction", "known_error": "This sort of defect wasn't checked systematically, but donors' levels deeper than 0.1 eV were 0.4 eV from measured ones on average, and anion vacancies' 0.6 eV; any level at which the 4f shell of Gd gains or loses an electron is missing, and so is any charge that needs one; formation energies were 0.5 eV off for Schottky and Frenkel pairs, nearly all in halides, and a like calculation of neutral oxygen vacancies was 0.8 eV off."}, "notes": ["Charges from +2 to −4 were calculated, in a supercell of 68 atoms whose images lie 10.4 Å apart. There, at one mean-value k-point, away from Γ, VASP relaxed 26 defect structures with PBEsol, and then, with r²SCAN+rVV10, the best at each charge that the defect held. A relaxation stops, often at its first step in the second functional, once it is predicted to gain under 4 meV more in the first or 8 meV in the second, and that gain is counted. One that runs out of steps may have up to 50 meV left. The size correction (after Kumagai and Oba) uses a static permittivity of 4.1 to 5.8 by axis.", "An electron that might trap itself beside it wasn't sought. Only the nearest neighbours are listed, so longer bonds may be left out.", "The remaining notes are on the crystal's structure and ground state.", "The gap in r²SCAN+rVV10 is typically 20 to 30% too narrow, by our tests."], "caution": "Some of these results are doubtful; see the notes after them.", "values": {"stable_charges": null, "transition_levels": null}, "structure": {"cell": {"a": 5.182, "b": 5.189, "c": 9.364, "alpha": 85.86, "beta": 79.27, "gamma": 61.36}, "sites": [["Al", "2i", 0.1879, 0.1873, -0.0002], ["Si", "2i", 0.2324, 0.5103, 0.7021], ["Si", "2i", 0.4129, 0.137, 0.2993], ["O", "1a", 0, 0, 0], ["O", "2i", 0.0613, 0.2812, 0.3687], ["O", "2i", 0.1163, 0.4895, 0.8749], ["O", "2i", 0.3998, 0.1813, 0.6319], ["O", "2i", 0.461, 0.6432, 0.6755], ["O", "2i", 0.449, 0.0757, 0.1259]], "relaxed_in": "r²SCAN+rVV10", "starting_structure": "a measured one from the Crystallography Open Database"}, "ground_state": {"method": "r²SCAN+rVV10", "program": "our DFT code", "energy_above_hull_meV_per_atom": 56, "magnetic_order": "none"}, "notes_on_the_results": {"notes": ["The band edges are HSE06's, by our DFT code, 6.1 eV apart. Aligned by the mean electrostatic potential, HSE06's valence-band top lies 0.84 eV below r²SCAN+rVV10's, and its conduction-band bottom 0.44 eV above r²SCAN+rVV10's, whose gap is 4.84 eV with the supercell's settings. Unless it is said below, a deep level stays put while those edges move, so its depth changes by that edge's shift.", "The defect's levels aren't settled, since at a charge of +2 a run didn't finish or didn't settle.", "The study goes on without counting those runs of the defect, so none of the numbers below is settled. That leaves no calculated state at a charge of +2, though one there may be stable. It may lie far lower, so any formation energy below may be far too high, and any charge beyond those that were calculated is a guess. As the Fermi level rises through the gap, the defect's charge goes from +1 to 0, then −1, then −2. (+1/0) lies 1.18 eV above the valence-band top and 4.94 eV below the conduction-band bottom: its hole traps itself on a single O (one with 2 Al neighbours). That comes from the closed shell's own orbital, counted from the band edge, which avoids the self-interaction that spreads such a carrier. This level moves with that edge, so HSE06's shift is no part of its depth. This study doesn't try the perfect crystal, which may trap a hole as deeply by itself. (0/−1) lies 5.13 eV above the valence-band top and 0.98 eV below the conduction-band bottom. (−1/−2) lies 5.86 eV above the valence-band top and 0.25 eV below the conduction-band bottom.", "At a charge of 0, it has 5 O at 2.13 to 2.24 Å, where Al had 5 O at 1.67 to 1.93 Å, and lies 0.5 Å off the site, and one O atom has moved 1.3 Å away from the defect's site. At a charge of −1, with one unpaired electron and 52% of the atoms' spin on one Gd, it has 5 O at 2.14 to 2.27 Å, where Al had 5 O at 1.67 to 1.93 Å, and lies 0.6 Å off the site, and one O atom has moved 1.5 Å away from the defect's site. At a charge of −2, it has 5 O at 2.19 to 2.31 Å, where Al had 5 O at 1.67 to 1.93 Å, and lies 0.6 Å off the site, and one O atom has moved 2.2 Å off its site. At a charge of +1 the defect has the trapped hole. 84% of its orbital is on one O. The O's 2 bonds to Al, of 1.69 Å, lengthen by 0.09 Å. The angle between those two bonds opens from 153° to 169°.", "Formation energy, not settled: 2.70 eV with the Fermi level in mid-gap (1.52 eV at the valence-band top and 1.46 eV at the conduction-band bottom), under the conditions of growth that favour the defect most, with chemical potentials, counted from the elements at 0 K, of −8.44 eV for Gd and −6.83 eV for Al, in equilibrium with solid SiO₂ from the Materials Project and solid Gd₂Si₂O₇ from the Materials Project. These energies put the crystal 56 meV per atom above its competing phases of other formulas, so it is taken as level with them, which narrows the chemical potentials' range or fixes them.", "At a charge of +1 the defect can capture an electron from the conduction-band bottom, which frees 4.94 eV. Its luminescence isn't settled, since its levels aren't, so these numbers are only for information. The atoms then move, by 2.5 amu^½ Å in mass-weighted distance, and give 1.29 eV to phonons, so the emission peaks at 3.65 eV. Of that relaxation, 0.39 eV is the correction for the cell's size, mostly for the ions' polarisation beyond it. The motion and its forces are only those within the cell. By the forces that set off that motion, the phonons' mean energy is 78 meV, and so the Huang–Rhys factor is 17. That makes the band 0.75 eV wide at half its height in the cold, and 0.78 eV at 300 K. The two states' parabolas cross 2.6 eV up, which is the classical barrier to capture without light. Any error in HSE06's gap passes into these energies.", "At a charge of −2 and −4 at least one starting structure didn't settle, or rearranged the whole cell, and is left out. The 4f electrons of Gd are held in the core, so any band edge, level or trapping that they would bring is left out. That near the conduction-band bottom, and at so high a charge, (−1/−2) may not lie in the gap at all, given the error of the correction for the cell's size."]}, "run_times": {"this_property": ["Our DFT code, r²SCAN single point (17 atoms, 60 k-points): 8 s on 4 vCPUs (AMD EPYC).", "Our DFT code, r²SCAN single point (17 atoms, 196 k-points): 7 s on 16 vCPUs (AMD EPYC).", "Our DFT code, r²SCAN single point with band energies, 2 runs (17 atoms): 7 s (60 k-points, bands at 132 k-points) and 7 s (108 k-points, bands at 4 k-points) on 16 vCPUs (AMD EPYC).", "Our DFT code, r²SCAN single point with band energies (17 atoms, 60 k-points, bands at 7 k-points): 7 s on 4 vCPUs (AMD EPYC).", "Our DFT code, HSE06 single point with band energies (17 atoms, 30 k-points, bands at 1 k-point): 54 s on 16 vCPUs (AMD EPYC).", "Our DFT code, r²SCAN DFPT Γ-point phonons, permittivity and Born charges with their ground state (17 atoms, 60 k-points, further k-points of its own for the field's response): 27 s on 16 vCPUs (AMD EPYC).", "pydefect, finite-size charge corrections, 37 runs: 2 to 5 s each on 4 vCPUs, summing to 95 s.", "Its runs, timed or not, include those on the perfect crystal, and any on an element, but not those behind its hull of competing phases."]}}